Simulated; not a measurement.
{"formula": "ScFe4B", "space_group": "P6/mmm", "property": "magnetocrystalline anisotropy and orbital moments", "method": {"name": "r²SCAN with spin–orbit coupling, in the projected form, by second variation, summed by tetrahedra, without the spins' canting", "program": "dft", "known_error": "On 20 ferromagnetic metals in our tests, given their measured structures and orders, it had the measured easy direction for 16 and the anisotropy constant within a factor of two for 10, but another order can reverse its sign. r²SCAN has no unique form for spins that can tilt. On 60 random magnets with small cells, in the DFT code but with smearing, older PAW data and coarser k-meshes, the spin–orbit part in its multicollinear form, which we trust less, differed from the projected form's by a median of 21%, and had the other sign for 6."}, "notes": ["These values belong to the calculated collinear order, which may well not be the real one, and another order would have others.", "The anisotropy is for 0 K, and includes the dipolar energy. We haven't tested the orbital moments against measurements.", "An element's sites are numbered as they come in the structure.", "The remaining notes are on the crystal's structure and ground state.", "r²SCAN puts the magnetic metals Cr, Fe and Co too low in energy beside many of their compounds, so one that has been made can seem unstable, most of all where that element is among its competing phases.", "r²SCAN can give a metal moments that are too large, or that the real one lacks, and can choose the wrong order."], "structure": {"cell": {"a": 4.95, "c": 6.983}, "sites": [["Sc", "1a", 0, 0, 0], ["Sc", "1b", 0, 0, 0.5], ["Fe", "2c", "1/3", "2/3", 0], ["Fe", "6i", 0.5, 0, 0.2854], ["B", "2d", "1/3", "2/3", 0.5]], "relaxed_in": "r²SCAN", "starting_structure": "a calculated one from the Alexandria database"}, "values": {"anisotropy_constant_MJ_per_m3": -0.97, "anisotropy_energy_meV_per_magnetic_atom": -0.11, "easy_plane_at_right_angles_to": "c", "direction_is_clear_of_the_k_point_error": true, "field_that_turns_it_out_of_the_plane_T": 1.9, "spin_magnetisation_T": 1.3, "orbital_moments_μB": {"spins along c": {"Sc1": -0.007, "Sc2": -0.001, "Fe1": 0.034, "Fe2": 0.044}, "spins along a": {"Sc1": -0.003, "Sc2": -0.01, "Fe1": 0.049, "Fe2": 0.044}}}, "ground_state": {"method": "r²SCAN", "program": "dft", "energy_above_hull_meV_per_atom": 87, "magnetic_order": "ferromagnetic"}, "notes_on_the_results": {"notes": ["Spin–orbit coupling is added to the collinear state by second variation. In r²SCAN the spin moments within atomic spheres are Sc1 −0.43, Sc2 −0.44, Fe1 2.77, Fe2 2.21, B −0.18 μB. The magnetic atoms are taken to be those of Fe1 and Fe2.", "The spins lie in the plane at right angles to c. Along c they cost 0.113 meV per magnetic atom more, so K = −0.97 MJ/m³, to within about 0.01 from the k-points and how they are summed.", "In meV per magnetic atom, the energy along a less that along c is made of −0.123 from spin–orbit coupling in second variation with smearing, −0.003 from removing the smearing and +0.013 from the dipolar fields between the atoms (without a sample's shape). Half the change in each element's spin–orbit energy is Sc −0.001, Fe −0.120, B +0.000. That splits what two elements cause together equally between them, and would add up to the first part if second order were exact.", "Orbital moments are means over a site's atoms, projected on orthogonalised (Löwdin) atomic orbitals, in second variation, and positive where parallel to the atom's spin.", "As a magnet it has no easy axis, and so no magnetic hardness.", "The dipolar part is summed over the spin density of the run without spin–orbit coupling. It leaves out each atom's field on itself, taking an atom to be all the points that lie nearest to it. With touching spheres as the atoms, it would be +0.015 meV per magnetic atom, in place of +0.013.", "In its projected form, r²SCAN sees the spin density only along the direction that is being tested, so a tilt of the spins away from that direction has no exchange field. Symmetry lets the spins cant when they lie along some of these directions. The projected form leaves out the energy of that canting, which can exceed the whole anisotropy, and reverse its sign.", "The finest k-mesh has 3,072 points. The directions' energies are summed on it by tetrahedra, which have no smearing but converge more slowly with the k-mesh. The density, the spin and orbital moments and the elements' shares have a Gaussian smearing of 0.1 eV. The PAW data and the cutoff, of 561 eV, are the defaults of the DFT code."]}, "run_times": {"this_property": ["r²SCAN single point (12 atoms, 384 k-points, spin-polarised): 31 s on 4 vCPUs (Intel Xeon).", "NumPy and SciPy, dipolar sum over the spin density: 10 s on 4 vCPUs (Intel Xeon).", "r²SCAN single point with force-theorem magnetic anisotropy, continued from the converged state (12 atoms, 384 k-points, 3,072-point k-mesh for the non-self-consistent bands, spin-polarised): 6.5 min on 4 vCPUs (Intel Xeon).", "Together these used 29 vCPU-minutes."]}}